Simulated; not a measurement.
{"formula": "La3IrIn3Ge2", "space_group": "P-62m", "property": "plasma frequency and Fermi velocity", "method": {"name": "r²SCAN", "program": "The DFT code and BoltzTraP2 26.3.1", "known_error": "In our tests on 28 metals, its plasma frequencies missed the measured ones by 13% in the median and were mostly too high, most of all in the magnets Fe and FeSn, at 1.7 and 2.6 times the measured."}, "notes": ["BoltzTraP2 interpolated the bands from 96 irreducible k-points. The sums over the Fermi surface are at 300 K, without spin–orbit coupling. The plasma frequency is Drude's, unscreened. All electrons are taken to have one mean free path λ, which isn't calculated. Correlations that make electrons heavier are left out."], "structure": {"cell": {"a": 7.542, "c": 4.496}, "sites": [["La", "3f", 0.4039, 0, 0], ["Ir", "1a", 0, 0, 0], ["In", "3g", 0.7649, 0, 0.5], ["Ge", "2d", "1/3", "2/3", 0.5]], "relaxed_in": "r²SCAN", "starting_structure": "a calculated one from the Alexandria database"}, "values": {"plasma_frequency_eV": 2.36, "rms_fermi_velocity_1e5_m_per_s": 4.53, "resistivity_times_mean_free_path_1e-16_ohm_m2": 40.5, "lowest_plasma_frequency_eV": 2.01, "highest_plasma_frequency_eV": 2.94, "resistivity_times_mean_free_path_along_best_axis_1e-16_ohm_m2": 24.1, "resistivity_times_mean_free_path_along_worst_axis_1e-16_ohm_m2": 61.2}, "ground_state": {"method": "r²SCAN", "program": "dft", "energy_above_hull_meV_per_atom": 0, "magnetic_order": "none"}, "notes_on_the_results": {"notes": ["The plasma frequency is 2.01 eV in the ab plane and 2.94 along c, with a root mean square of 2.36. On their own k-mesh, these sums have 0.26 states per eV and atom at the Fermi level.", "The resistivity times λ is 61.2 × 10⁻¹⁶ Ω m² in the ab plane and 24.1 along c, with a harmonic mean of 40.5."]}, "run_times": {"this_property": ["r²SCAN single point with band energies (9 atoms, 243 k-points, bands at 42 k-points): 29 s on 4 vCPUs (AMD EPYC).", "r²SCAN single point with band energies, 2 runs (9 atoms, 243 k-points): 12 s (bands at 96 k-points) and 25 s (bands at 320 k-points) on 16 vCPUs (AMD EPYC).", "BoltzTraP2, band interpolation and Boltzmann transport, 2 runs (9 atoms): 3 s (5 bands, 42 irreducible k-points) and 4 s (6 bands, 96 irreducible k-points) on 4 vCPUs (AMD EPYC).", "Together these used 12 vCPU-minutes."]}}